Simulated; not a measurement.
{"formula": "NaPrTe2", "space_group": "Fd-3m", "property": "point defect", "of": {"defect": "interstitial Na"}, "method": {"name": "DD-RSH-CAM supercell at one k-point, with the atoms held where r²SCAN+rVV10 left them after a search in PBEsol, and corrected for its size", "program": "VASP 6.6.1, with our DFT code for the band gap and the permittivities, and pydefect 0.10.1 for the correction"}, "notes": ["Charges from +1 to −1 were calculated, in a supercell of 64 atoms whose images lie 12.9 Å apart. There, at one mean-value k-point, away from Γ, VASP relaxed six defect structures with PBEsol, and then, with r²SCAN+rVV10, the best at each charge that the defect held. A relaxation stops, often at its first step in the second functional, once it is predicted to gain under 4 meV more in the first or 8 meV in the second, and that gain is counted. One that runs out of steps may have up to 50 meV left. The size correction (after Kumagai and Oba) uses a static permittivity of 15.7.", "Only its likeliest places were calculated, so a lower one may have been missed. Only the nearest neighbours are listed, so longer bonds may be left out.", "A shallow level's depth isn't the hybrid's own, since the model takes its mass and permittivity from the study in r²SCAN.", "The remaining notes are on the crystal's structure and ground state.", "Pr is calculated as trivalent, with its 4f electrons held in the core, so their moment and levels are left out. Its PAW file is pslibrary's, regenerated with an added f projector that was set by agreement with VASP.", "The gap in r²SCAN+rVV10 is typically 20 to 30% too narrow, by our tests.", "With spin–orbit coupling a gap in r²SCAN+rVV10 is usually too narrow, so it needn't be nearer the real one than the gap without.", "The ground state's values with spin–orbit coupling are our DFT code's without it, plus the changes that VASP finds in r²SCAN, since our DFT code can't add it with our PAW files that hold 4f electrons in the core."], "caution": "Some of these results are doubtful; see the notes after them.", "values": {"host_band_gap_eV": 1.86, "stable_charges": [1, 0], "transition_levels": [{"charges": "+1/0", "above_valence_band_eV": 1.84, "below_conduction_band_eV": 0.02, "kind": "shallow donor"}]}, "structure": {"origin_choice": 2, "cell": {"a": 12.869}, "sites": [["Na", "16c", 0, 0, 0], ["Pr", "16d", 0.5, 0.5, 0.5], ["Te", "32e", 0.2516, 0.2516, 0.2516]], "relaxed_in": "r²SCAN+rVV10", "starting_structure": "a measured one from the Crystallography Open Database"}, "ground_state": {"method": "r²SCAN+rVV10", "program": "our DFT code", "energy_above_hull_meV_per_atom": 0, "magnetic_order_without_4f_moments": "none"}, "notes_on_the_results": {"notes": ["VASP then ran DD-RSH-CAM on two of the defect's structures and on the perfect cell, with the atoms held. Those are the states that were stable in r²SCAN or might become so, and the hybrid hasn't tested any other charge. The valence-band top is the perfect cell's highest level, moved by r²SCAN's step from its k-point to the true top, and the gap of 1.9 eV is DD-RSH-CAM's by our DFT code. These values leave out spin–orbit coupling, which narrows the ground state's gap by 0.29 eV. The 4f electrons of Pr are held in the core, so any band edge, level or trapping that they would bring is left out. DD-RSH-CAM's share of exact exchange falls from 100% at short range to 14% at long range, which is the inverse of the crystal's electronic permittivity, and is half way between at 0.4 Å.", "As the Fermi level rises through the gap, the defect's charge goes from +1 to 0. (+1/0) is shallow: no deeper state of its electron was found, and a hydrogen-like model with a calculated band mass of 0.42 free-electron masses binds it by roughly 0.023 eV. No negative state was found to be stable in the gap.", "Counting from the valence-band top, the study from r²SCAN+rVV10's energies, in HSE06's gap of 1.6 eV, has (+1/0) shallow, about 0.023 eV from the conduction-band bottom by a hydrogen-like model.", "At a charge of +1, it has 4 Te at 2.88 Å and 4 Na at 3.15 Å.", "In DD-RSH-CAM some of the charge is in a band at a charge of 0, so that state is left out.", "These further numbers aren't settled. A state at a charge of 0 isn't counted, since some of the charge is in a band. If it is counted, then by DD-RSH-CAM's own states, at +1 and 0, (+1/0) lies 0.04 eV inside the conduction band. The energy of so spread an electron depends on the cell. At its one k-point, the perfect crystal's lowest empty level lies 0.25 eV above the conduction-band bottom, and the electron gains up to 0.20 eV by exchange with itself.", "The remaining notes are on the crystal's structure and ground state.", "The ground state's band edges weren't searched for again with spin–orbit coupling, so its gap with that may be too wide."], "on_the_method": {"known_error": "This sort of defect wasn't checked systematically, but donors' levels deeper than 0.1 eV were 0.4 eV from measured ones on average, and anion vacancies' 0.2 eV."}}, "run_times": {"this_property": ["Our DFT code, r²SCAN DFPT permittivity and Born charges with their ground state (16 atoms, 4×4×4 k-mesh, 6×6×6 k-mesh for the field's response in a reduced basis): 5.9 min on 16 vCPUs (AMD EPYC).", "Our DFT code, RPA@r²SCAN dielectric matrix at one q-point with its ground state (16 atoms, 1 k-point, 2,223 empty bands, 100 eV screening cutoff): 1.7 min on 16 vCPUs (Intel Xeon).", "Our DFT code, DD-RSH-CAM single point (16 atoms, 3×3×3 k-mesh): 62 s on 16 vCPUs (Intel Xeon).", "Our DFT code, r²SCAN single point, 2 runs (16 atoms): 5 s (16 k-points) and 10 s (4×4×4 k-mesh) on 4 vCPUs.", "Our DFT code, r²SCAN single point with band energies, 3 runs (16 atoms): from 9 s (16 k-points, bands at 2 k-points) to 35 s (16 k-points, bands at 22 k-points) on 4 vCPUs (Intel Xeon), summing to 59 s.", "Our DFT code, HSE06 single point (16 atoms, 3×3×3 k-mesh): 66 s on 16 vCPUs (Intel Xeon).", "Our DFT code, r²SCAN DFPT Γ-point phonons, permittivity and Born charges with their ground state (16 atoms, 4×4×4 k-mesh, 6×6×6 k-mesh for the field's response in a reduced basis): 2.1 min on one H100 GPU.", "pydefect, finite-size charge corrections, 7 runs: 2 s each on 4 vCPUs, summing to 14 s.", "Its runs, timed or not, include those on the perfect crystal, and the semilocal search for the defect's structures."]}}